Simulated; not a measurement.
{"defect": "a vacancy of O", "passivant": "H and F", "place": "0.3 Å into the Si₀.₇₅Ge₀.₂₅ from interface 1, strained Si₀.₇₅Ge₀.₂₅(001) under SiO₂", "stack": "SiO₂ on strained Si₀.₇₅Ge₀.₂₅(001)", "series": ["the passivants of one O vacancy (at O208, a vacancy of O) in a stack of SiO₂ on strained Si₀.₇₅Ge₀.₂₅(001), by the passivant", "H and F, at the vacancy that O208 leaves in a stack of SiO₂ on Si(001) (model 3), and in stacks of the same bonding, by the channel's share of Ge"], "model": "The clean cell has 208 atoms and is 10.9 × 10.9 Å in the plane. It repeats 18 Å of Si₀.₇₅Ge₀.₂₅ and 12 Å of amorphous SiO₂, with no vacuum. In the plane the Si₀.₇₅Ge₀.₂₅ has r²SCAN's lattice constant of Si (a = 5.444 Å). The alloy is ordered, but its atoms that bond to the film's anions are all Si, and so are those that bear H. Its band edges are those of a 16-atom cell of another order, which in r²SCAN lay within 0.06 eV (about 10% of the gap) of the mean of six random 64-atom ones. The film is one small, fully bonded network of about 2.2 g/cm³, which stands in for the glass. The channel's atoms with one, two and three bonds to O number 2, 5 and 2 at interface 1, and 2, 5 and 0 at interface 2. The cell has the bonds of a model of SiO₂ on Si(001). That is one of 48 networks that were annealed by switching bonds under a model of springs, with six H atoms on chosen sorts of site. The learned potential PET-MAD relaxed the lowest, and r²SCAN chose among eight for a low energy, a clean gap, a small field in the channel and a usual density. The cell was aged until 47 anneals and pushes with PET-MAD proposed nothing that r²SCAN put 0.01 eV lower. r²SCAN then relaxed its atoms and its period. A real interface has many local structures, and this is only one. The disorder of so small a cell leaves a built-in field of about 0.5 V/nm in the film, in HSE06, which shifts its levels with depth. The alloy's order has two planes of pure Si and two of half Ge in turn, which a trend with depth will follow. The three planes beside interface 2 have no Ge.", "method": "Plane-wave PAW DFT in our DFT code, with waves that fade out about a cutoff of 510 eV and end at 561, the one k-point (¼, ¼, ¼) and 0.01 eV of Gaussian smearing. The meta-GGA r²SCAN and the screened hybrid HSE06 each relaxed all the atoms, at a fixed lattice. The learned potential PET-MAD, which knows no charge, relaxed 46 starts of the bare defect and 54 with the passivant, and proposed their forms. Rough neutral single points, and then the relaxed states' orbitals, suggested which charges could be stable with the Fermi level between about -1.6 and 2.5 eV on HSE06's scale below. No charge past ±4 was tried, nor past ±2 in a cell that differs from the clean one only by an O atom or an added H. r²SCAN relaxed the likeliest forms, and any that were built by rule, with the charge +2, +1 or 0 when bare and +2, +1 or 0 with the passivant. In each charge that the bare defect or the passivated one held, it also relaxed any new form among the lowest two that another learned potential found from those forms and 32 or more distortions. For the bare and the passivated defect that search had two rounds, whose starts and forms are counted together, repeats included. The second had more and other distortions, and handed up to twice as many forms to r²SCAN. HSE06 relaxed the lowest of them, and further starts. Each charge's lowest state was then solved again with a free spin and a search for lower electronic states. A charge counts only if it stays at the defect, and its periodic images are removed by this study's own solution of Komsa and Pasquarello's model for layered dielectrics. The single points are only of the charges that HSE06 holds. So small a cell can't show a shallow level. A layer's band edges are calculated apart, in the same functional on a k-mesh, and lined up by the potential at its inner atoms. They are the bulk material's, and lack a thin layer's confinement, though a monolayer's are those of the lone sheet. A crystal's have r²SCAN's shift from spin–orbit coupling, which nothing else has, and a glass's lie in the tails of its bands. No energy has vibrations or temperature.", "known_errors": "Against 10 measured activation energies of H₂'s reaction with dangling bonds and of the H's loss, with zero-point terms, HSE06 was 0.35 eV off on average (16% of their size). That missed our marks, but beat predicting no change between like cases. The others' mean misses were: HISS 0.36 eV (17%), r²SCAN 0.39 eV (18%). At the Si and Ge of a channel, its barriers counted from H₂ in the gas were on average 0.33 eV too low (21%), and its energies to free an H atom 0.48 eV too high (18%). Some of the measured barriers count from H₂ dissolved in the oxide, which could move that first error by 0.1 eV (6%) either way. Those are all in Si, SiGe, SiC or SiO₂, and no other material's, passivant's or step's energy was checked. r²SCAN's anharmonic X–H stretches were on average 2.6% from 12 measured ones, some of them on free surfaces. That failed our check, as it did no better between like cases than predicting no change. Against 10 measured levels of dangling bonds at Si and SiC under SiO₂, HSE06 was 0.58 eV off on average (28% of the gap). That failed our check, as it did no better between like cases than predicting no change. On Si its +1/0 levels were on average 0.31 eV too low (28%), and its 0/−1 levels 0.13 eV too high (12%). On SiC those of a C adatom over a second-layer C, which may not be the measured centre, were 2.01 eV too high (62%). Against 46 measured levels of main-group defects in bulk crystals, placed in the middle of such stacks' channels, HSE06 gave a value for 43, and was 0.13 eV off on average (7% of the gap). That missed our marks, but beat predicting no change between like cases. Against 24 measured levels of transition metals placed likewise, HSE06 was 0.18 eV off on average (13% of the gap). That passed our check. Against 9 measured levels in insulators, which are less surely assigned, HSE06 gave a value for 7, and was 0.54 eV off on average (8% of the insulator's calculated gap), mostly too low. That missed our marks, but beat predicting no change between like cases. Against 36 measured valence offsets at insulators, HSE06 was 0.73 eV off on average (36% of their size), mostly too low. That missed our marks, but beat predicting no change between like cases. HSE06's isotropic hyperfine couplings were a median of 22% from 9 measured ones. That missed our marks, but beat predicting no change between like cases. A 4×4 k-mesh moved r²SCAN's formation energies of seven defects by up to 0.03 eV (about 1%) in a stack on Si that is 12 Å wide, and a Si vacancy's by 0.18 eV (about 5%) in one of 11 Å. The search for forms had one round unless the method says two, and it can miss a lower one, above all in a glass. After one round, a harder search put some charge over 0.1 eV lower in r²SCAN in 18 of 70 random defects, by 0.55 eV on average (19% of those formation energies) and up to 1.3. After two, a third round did so in 8 of 50 others, by 0.47 eV on average (23% of those formation energies) and up to 1.0. A state with fewer than two unpaired electrons had our DFT code's light search for lower electronic states, and its standard one lowered none of 180 such states. In 139 defects, VASP's r²SCAN levels on the same structures differed by 0.02 eV on average (0.8% of the first layer's HSE06 gap). In 73 cases drawn at random, a wider search from another seed found a passivated form over 0.1 eV lower in r²SCAN for 21, by up to 3.44 eV (74% of its binding energy). In 69 cases, VASP's r²SCAN binding energy on the same structures differed by 0.03 eV on average (0.5%).", "notes": ["Bare: Other charges were tried only in r²SCAN, which gave none that HSE06 took up. This cell can't show a shallow level.", "With the passivant: At a level outside the gap of Si₀.₇₅Ge₀.₂₅, one of the two charges would in time give its carrier to those bands. It stays at the defect here, since this thin cell's gap is wider or its own atoms hold it."], "conventions": "Edges, levels and orbitals count from each functional's own valence edge of Si₀.₇₅Ge₀.₂₅, where that layer comes nearest to the bare defect. A built-in field makes that edge vary with depth, which moves any energy that changes the charge. A binding energy is what it takes to remove the passivant, and a reaction energy is negative where passivation gives energy off. An energy at an edge or at mid-gap has the Fermi level there in Si₀.₇₅Ge₀.₂₅, and each defect in its lowest held charge. Atoms keep their numbers in the clean stack, added ones follow those, and z runs across the layers. Each near atom is at its periodic image nearest the defect, so a bond may cross the cell's edge. An IAO charge is an atom's charge in our DFT code's intrinsic atomic orbitals.", "band_edges_eV": {"HSE06": {"Si₀.₇₅Ge₀.₂₅": {"valence": 0.0, "conduction": 0.91}, "amorphous SiO₂": {"valence": -3.75, "conduction": 3.72}}, "HISS": {"Si₀.₇₅Ge₀.₂₅": {"valence": 0.0, "conduction": 1.17}, "amorphous SiO₂": {"valence": -4.27, "conduction": 4.27}}, "TASK": {"Si₀.₇₅Ge₀.₂₅": {"valence": 0.0, "conduction": 0.84}, "amorphous SiO₂": {"valence": -3.57, "conduction": 4.93}}, "r²SCAN": {"Si₀.₇₅Ge₀.₂₅": {"valence": 0.0, "conduction": 0.57}, "amorphous SiO₂": {"valence": -3.15, "conduction": 3.21}}, "G₀W₀ from HSE06, in the bulk crystal, on HSE06's scale, with no like correction to the defect's levels": {"known_error": "G₀W₀'s edges aren't shown to be better than the hybrids'. It has no vertex terms or vibrations, its gap of Si is 1.41 eV, or 26% over the 1.12 measured at room temperature, and a start from r²SCAN made seven crystals' gaps 6 to 15% narrower.", "Si₀.₇₅Ge₀.₂₅": {"valence": -0.55, "conduction": 0.63}}}, "binding_energy_eV": {"against a free H atom and a free F atom": {"with both in charge 0": {"HSE06": 7.36, "HISS": 7.62, "r²SCAN": 7.67}, "at the valence edge": {"HSE06": 7.36, "HISS": 7.62, "r²SCAN": 7.67}, "at mid-gap": {"HSE06": 7.36, "HISS": 7.62, "r²SCAN": 7.67}, "at the conduction edge": {"HSE06": 7.36, "HISS": 7.62, "r²SCAN": 7.67}}}, "reaction_energy_at_mid-gap_eV": {"exchanging atoms with H₂ molecules and F₂ molecules": {"HSE06": -4.32, "HISS": -4.71, "r²SCAN": -4.48}, "from HF": {"HSE06": -1.41, "HISS": -1.67, "r²SCAN": -1.66}}, "effect on the gap of Si₀.₇₅Ge₀.₂₅": {"bare, it is neutral across the gap; with the passivant, it is neutral across the gap": ["HSE06", "HISS", "TASK", "r²SCAN"]}, "lowest_held_charges_as_the_Fermi_level_rises_through_that_gap": {"bare": {"HSE06": ["0"], "HISS": ["0"], "TASK": ["0"], "r²SCAN": ["0"]}, "passivated": {"HSE06": ["0"], "HISS": ["0"], "TASK": ["0"], "r²SCAN": ["0"]}}, "charge_transition_levels_eV": {"bare": "No deep level was found.", "passivated": {"+2/0": {"HSE06": -0.68, "HISS": -0.56, "TASK": -1.05, "r²SCAN": -0.89}, "+1/0, which are never the lowest together in HSE06": {"HSE06": -1.87, "HISS": -1.77, "TASK": -2.43, "r²SCAN": -2.06}}}, "agreement_of_the_functionals": {"spread_of_the_binding_energy_at_mid-gap": "0.31 eV, or 4% of HSE06's binding energy", "all_give_the_reaction_with_the_elements_one_sign": true}, "bare_at_mid-gap_in_HSE06": [{"charge": "0", "net_spin_moment_mu_B": 0, "atoms": [{"atom": "Si99", "bonds_angstrom": {"O190": 1.657, "Si92": 2.364, "Ge91": 2.4, "Si98": 2.597}, "bond_angles_degrees": [99.2, 102.8, 105.1, 107.9, 111.4, 128.0], "iao_charge_in_the_clean_stack": 1.11}, {"atom": "Si98", "bonds_angstrom": {"O203": 1.659, "Ge95": 2.323, "Si90": 2.325, "Si99": 2.597}, "bond_angles_degrees": [97.2, 101.6, 107.9, 109.1, 111.8, 129.1], "iao_charge_in_the_clean_stack": 1.08}], "distances_across_the_defect_angstrom": {"Si99–Si98": 2.6}, "new_bonds_angstrom": {"Si98–Si99": 2.6}, "largest_move_of_a_host_atom_angstrom": {"within 5 Å": 0.28, "beyond": 0.21}, "included_correction_for_periodic_images_eV": 0.0}], "passivated_in_HSE06": [{"charge": "+2", "net_spin_moment_mu_B": 0, "atoms": [{"atom": "H209", "bonds_angstrom": {"Si101": 1.603, "Ge93": 1.696}, "bond_angles_degrees": [147.5], "iao_charge": -0.15}, {"atom": "F210", "bonds_angstrom": {"Si99": 1.779, "Si98": 1.882}, "bond_angles_degrees": [139.8], "iao_charge": -0.46}, {"atom": "Si99", "bonds_angstrom": {"O190": 1.607, "F210": 1.779, "Si92": 2.332, "Ge91": 2.353}, "bond_angles_degrees": [100.4, 103.1, 109.1, 110.6, 115.2, 117.2], "iao_charge": 1.06, "iao_charge_in_the_clean_stack": 1.11}, {"atom": "Si98", "bonds_angstrom": {"O203": 1.605, "F210": 1.882, "Ge95": 2.283, "Si90": 2.308}, "bond_angles_degrees": [95.7, 104.2, 106.2, 108.8, 113.7, 124.9], "iao_charge": 0.99, "iao_charge_in_the_clean_stack": 1.08}, {"atom": "Ge93", "bonds_angstrom": {"H209": 1.696, "Si82": 2.361, "Si100": 2.376, "Si87": 2.386}, "bond_angles_degrees": [96.9, 103.5, 107.7, 109.7, 115.3, 120.5], "iao_charge": 0.12, "iao_charge_in_the_clean_stack": -0.18}, {"atom": "Si101", "bonds_angstrom": {"H209": 1.603, "O171": 1.603, "O144": 1.608, "Si94": 2.315}, "bond_angles_degrees": [98.3, 103.9, 109.0, 113.4, 114.3, 115.6], "iao_charge": 1.28, "iao_charge_in_the_clean_stack": 1.1}], "distances_across_the_defect_angstrom": {"Si99–Si98": 3.44}, "new_bonds_angstrom": {"Ge93–H209": 1.7, "Si98–F210": 1.88, "Si99–F210": 1.78, "Si101–H209": 1.6}, "broken_bonds_angstrom": {"Ge93–Si101": 3.17}, "largest_move_of_a_host_atom_angstrom": {"within 5 Å": 0.42, "beyond": 0.11}, "included_correction_for_periodic_images_eV": 0.18}, {"charge": "+1", "net_spin_moment_mu_B": 1, "atoms": [{"atom": "H209", "bonds_angstrom": {"Si101": 1.495}, "iao_charge": -0.16}, {"atom": "F210", "bonds_angstrom": {"Si99": 1.781, "Si98": 1.899}, "bond_angles_degrees": [139.4], "iao_charge": -0.46}, {"atom": "Si99", "bonds_angstrom": {"O190": 1.613, "F210": 1.781, "Si92": 2.327, "Ge91": 2.352}, "bond_angles_degrees": [99.4, 102.9, 110.0, 111.7, 115.4, 116.2], "iao_charge": 1.03, "iao_charge_in_the_clean_stack": 1.11}, {"atom": "Si98", "bonds_angstrom": {"O203": 1.608, "F210": 1.899, "Ge95": 2.282, "Si90": 2.307}, "bond_angles_degrees": [94.8, 105.8, 105.8, 108.7, 113.7, 124.9], "iao_charge": 0.98, "iao_charge_in_the_clean_stack": 1.08}, {"atom": "Ge93", "bonds_angstrom": {"Si82": 2.318, "Si87": 2.335, "Si100": 2.35}, "bond_angles_degrees": [112.0, 120.1, 124.5], "iao_charge": -0.12, "iao_charge_in_the_clean_stack": -0.18}, {"atom": "Si101", "bonds_angstrom": {"H209": 1.495, "O171": 1.625, "O144": 1.629, "Si94": 2.346}, "bond_angles_degrees": [104.6, 108.1, 109.7, 109.8, 111.3, 113.4], "iao_charge": 1.19, "iao_charge_in_the_clean_stack": 1.1}], "distances_across_the_defect_angstrom": {"Si99–Si98": 3.45}, "new_bonds_angstrom": {"Si98–F210": 1.9, "Si99–F210": 1.78, "Si101–H209": 1.49}, "broken_bonds_angstrom": {"Ge93–Si101": 3.4}, "largest_move_of_a_host_atom_angstrom": {"within 5 Å": 0.72, "beyond": 0.15}, "hirshfeld_spins": {"Ge93": 0.35, "Si101": 0.05}, "hyperfine_couplings_MHz": [{"atom": "Si101", "isotope": "Si-29", "isotropic": -131.5, "principal_values": [-145.2, -124.8, -124.5]}, {"atom": "Ge93", "isotope": "Ge-73", "isotropic": -25.9, "principal_values": [-70.7, -3.6, -3.3]}, {"atom": "Si79", "isotope": "Si-29", "isotropic": -60.1, "principal_values": [-63.8, -59.7, -56.7]}, {"atom": "Si74", "isotope": "Si-29", "isotropic": -42.1, "principal_values": [-45.2, -42.7, -38.4]}], "localised_orbitals": [{"eV": 0.13, "spin": "up", "filling": 1.0, "share_on_the_near_atoms": 0.59, "largest_shares": {"Ge93": 0.3, "H209": 0.08}}], "included_correction_for_periodic_images_eV": 0.08}, {"charge": "0", "net_spin_moment_mu_B": 0, "atoms": [{"atom": "H209", "bonds_angstrom": {"Si99": 1.474}, "iao_charge": -0.14}, {"atom": "F210", "bonds_angstrom": {"Si98": 1.604}, "iao_charge": -0.53}, {"atom": "Si99", "bonds_angstrom": {"H209": 1.474, "O190": 1.634, "Si92": 2.326, "Ge91": 2.338}, "bond_angles_degrees": [99.2, 101.6, 108.6, 112.0, 115.6, 117.1], "iao_charge": 0.73, "iao_charge_in_the_clean_stack": 1.11}, {"atom": "Si98", "bonds_angstrom": {"F210": 1.604, "O203": 1.634, "Ge95": 2.298, "Si90": 2.323}, "bond_angles_degrees": [99.8, 100.1, 108.9, 114.0, 114.3, 117.2], "iao_charge": 1.1, "iao_charge_in_the_clean_stack": 1.08}], "distances_across_the_defect_angstrom": {"Si99–Si98": 3.7}, "new_bonds_angstrom": {"Si98–F210": 1.6, "Si99–H209": 1.47}, "largest_move_of_a_host_atom_angstrom": {"within 5 Å": 1.14, "beyond": 0.19}, "included_correction_for_periodic_images_eV": 0.0, "near_atoms_angstrom": {"H209": [-0.55, 0.23, -0.68], "F210": [0.75, -0.49, 0.8], "Si98": [1.3, -1.04, -0.6], "Si99": [-1.58, 1.28, -0.83], "O190": [-2.07, 1.74], "O108": [-0.97, -2.7, -0.31], "Si90": [-0.23, -2.34, -1.77], "Ge95": [2.49, 0.41, -1.92], "O203": [2.51, -2.0, -0.06], "O200": [1.55, 2.17, 2.0], "Si92": [-0.46, 2.86, -2.11], "Ge91": [-3.14, 0.08, -2.09], "Si84": [1.0, 1.55, -3.39], "Si105": [2.14, 3.17, 0.84], "Si81": [-1.67, -1.27, -3.36], "O157": [0.0, -2.39, 3.43], "O188": [2.49, -2.19, 2.59], "O166": [-1.64, -0.37, 3.87], "Si123": [3.4, -2.16, 1.28], "O152": [4.47, -0.95, 1.46], "Si127": [1.47, -2.99, 3.56]}}], "hydrogen's_vibrations_in_r²SCAN": {"charge": "0", "stretches_with_only_that_bond's_atoms_moving_per_cm": [{"bond": "Si99–H209", "length_angstrom": 1.474, "with_H": {"harmonic": 2257, "anharmonic_fundamental": 2190}, "with_D": {"harmonic": 1624, "anharmonic_fundamental": 1589}}]}, "higher_forms_with_the_passivant": {"charge +2": {"r²SCAN": [{"eV_higher": 0.67, "net_spin_moment_mu_B": 0, "new_bonds_angstrom": {"Si98–F210": 1.77, "Si99–F210": 1.9, "O203–H209": 0.99}}]}, "charge +1": {"r²SCAN": [{"eV_higher": 0.31, "net_spin_moment_mu_B": 1, "new_bonds_angstrom": {"Si99–F210": 1.63, "O203–H209": 0.98}}]}, "charge 0": {"r²SCAN": [{"eV_higher": 0.04, "net_spin_moment_mu_B": 0, "new_bonds_angstrom": {"Si98–F210": 1.61, "Si99–H209": 1.5}}, {"eV_higher": 0.37, "net_spin_moment_mu_B": 0, "new_bonds_angstrom": {"Si98–H209": 1.48, "Si99–F210": 1.61}}, {"eV_higher": 2.01, "net_spin_moment_mu_B": 0, "new_bonds_angstrom": {"Si98–Si99": 2.6, "Si99–F210": 1.67, "O203–H209": 0.98}}, {"eV_higher": 2.53, "net_spin_moment_mu_B": 0, "new_bonds_angstrom": {"Si98–F210": 1.87, "Si99–F210": 1.81, "Si101–H209": 1.47}, "broken_bonds_angstrom": {"Ge93–Si101": 3.78}}]}}, "run_times": ["r²SCAN relaxation in our DFT code, 12 runs (207 to 208 atoms): 37 to 390 s each on 16 vCPUs (AMD EPYC, Intel Xeon).", "search of the defect's forms with the learned potential PET-MAD, 4 runs (207 to 209 atoms): 164 to 287 s each on 16 vCPUs (AMD EPYC, Intel Xeon).", "r²SCAN single point with a search for lower states in our DFT code, 2 runs (207 to 208 atoms): 97 to 102 s each on 16 vCPUs (AMD EPYC).", "r²SCAN rough single points on the proposed forms in our DFT code, 7 runs (207 to 209 atoms): 44 to 128 s each on 16 vCPUs (AMD EPYC, Intel Xeon, Intel Xeon 6975P-C).", "relaxations with a learned potential, and not DFT, 8 runs (207 to 209 atoms): 5 to 15 s each on one shared H100.", "HSE06 relaxation in our DFT code (208 atoms): 221 s on 16 vCPUs (AMD EPYC).", "HSE06 single point with a search for lower states in our DFT code, 4 runs (208 to 209 atoms): 29 to 34 s each on one H100.", "HSE06 relaxation in our DFT code (207 atoms): 17 s on one H200.", "HSE06 single point with a search for lower states in our DFT code (207 atoms): 34 s on one H200.", "HISS single point with a search for lower states in our DFT code, 2 runs (207 to 208 atoms): 49 to 58 s each on one H200.", "TASK single point with a search for lower states in our DFT code, 2 runs (207 to 208 atoms): 91 to 122 s each on 16 vCPUs (AMD EPYC, Intel Xeon).", "r²SCAN relaxation in our DFT code, 23 runs (208 to 209 atoms): 11 to 24 s each on one H100.", "r²SCAN single point with a search for lower states in our DFT code, 3 runs (209 atoms): 12 to 21 s each on one H100.", "HSE06 relaxation in our DFT code, 3 runs (209 atoms): 16 to 22 s each on one H100.", "HISS single point with a search for lower states in our DFT code, 3 runs (209 atoms): 44 to 46 s each on one H100.", "TASK single point with a search for lower states in our DFT code, 3 runs (209 atoms): 13 to 14 s each on one H100.", "r²SCAN displacements of hydrogen in our DFT code (209 atoms): 278 s on 16 vCPUs (AMD EPYC 9755)."]}